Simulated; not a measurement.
{"series": "SiCl3OCH(CH2N(CH3)2)(CH3)* → SiCl2OCH(CH2N(CH3)2)(CH3)* + Cl*, on the clean faces of conductors", "what_changes": "the face", "about": "These values are gathered from the members' own records, and the series may have further members that aren't given here. A pair of members is compared in the methods that have both. The methods disagree on it if two put it in opposite orders, each by more than any stated margin, and it's otherwise too close to tell if one is within that margin. Signs are counted likewise. A percentage is null where the mean size is within the margin. Agreement between methods doesn't show that they're right.", "quantities": [{"quantity": "the reaction's energy, in eV", "methods_and_checks": ["Plane-wave PAW DFT. rev-vdW-DF2 made the structures and vibrations, from starts that learned potentials proposed, and r²SCAN+rVV10, optB88-vdW and RPBE are single points on those structures. optB88-vdW is close kin to rev-vdW-DF2, so their agreement shows little, and RPBE has no dispersion, so it binds large fragments too weakly. A star marks what is adsorbed. Each fragment is alone in its cell on a clean face, where a film that grows is crowded and rough. Energies are electronic, with no zero-point energy unless they say so. Against 9 binding energies of H, O and small molecules on Ru, Rh and Ir, derived from measurements, the mean absolute error was 0.33 eV (29% of the mean size) in rev-vdW-DF2, 0.49 (43%) in r²SCAN+rVV10, 0.33 (29%) in optB88-vdW and 0.29 (25%) in RPBE. In rev-vdW-DF2, all of them were too strong. RPBE's error is mostly that of NH₃ and two alkanes, which it binds too weakly or not at all. In rev-vdW-DF2, 7 differences between them of over 0.2 eV (0.61 on average) were 25% off, and 100% had the right sign. So rev-vdW-DF2 missed our pass mark (0.2 eV and 25%, with differences under 50% off and 85% right in sign). Trends between faces are barely tested. No measured case had a halogen, a precursor or a large ligand, or was on Mo or a compound."], "members": [{"member": "NiSi(010)", "note": "SiCl3OCH(CH2N(CH3)2)(CH3)* is taken as it lands from the gas, with no full bond from its Si to the slab. A form with one may be much lower, and may be the one in which it lands on another face. SiCl3OCH(CH2N(CH3)2)(CH3)* moves distant atoms of the slab by up to 0.46 Å, so its energy may include a change of the face itself. SiCl2OCH(CH2N(CH3)2)(CH3)* moves distant atoms of the slab by up to 0.41 Å, so its energy may include a change of the face itself. ", "rev-vdW-DF2": -1.37, "r²SCAN+rVV10": -1.55, "optB88-vdW": -1.27, "RPBE": -0.81}, {"member": "NiSi(111)", "note": "SiCl3OCH(CH2N(CH3)2)(CH3)* is taken as it lands from the gas, with no full bond from its Si to the slab. A form with one may be much lower, and may be the one in which it lands on another face.", "rev-vdW-DF2": -1.17, "r²SCAN+rVV10": -1.24, "optB88-vdW": -1.1, "RPBE": -0.82}, {"member": "NiSi₂(111)", "note": "SiCl3OCH(CH2N(CH3)2)(CH3)* is taken as it lands from the gas, with no full bond from its Si to the slab. A form with one may be much lower, and may be the one in which it lands on another face.", "rev-vdW-DF2": -0.89, "r²SCAN+rVV10": -0.95, "optB88-vdW": -0.91, "RPBE": -0.4}, {"member": "δ-Ni₂Si(100)", "note": "SiCl3OCH(CH2N(CH3)2)(CH3)* is taken as it lands from the gas, with no full bond from its Si to the slab. A form with one may be much lower, and may be the one in which it lands on another face.", "rev-vdW-DF2": -1.41, "r²SCAN+rVV10": -1.55, "optB88-vdW": -1.26, "RPBE": -1.08}], "agreement": {"margin": 0.05, "all methods but RPBE": {"on_each_member's_sign": {"agree": 4, "disagree": 0}, "on_each_pair's_order": {"agree": 5, "disagree": 0, "too_close_to_tell": 1}}, "all methods": {"on_each_member's_sign": {"agree": 4, "disagree": 0}, "on_each_pair's_order": {"agree": 4, "disagree": 0, "too_close_to_tell": 2}}, "r²SCAN+rVV10 against rev-vdW-DF2": {"on_each_member's_sign": {"agree": 4, "disagree": 0}, "on_each_pair's_order": {"agree": 5, "disagree": 0, "too_close_to_tell": 1}, "mean_difference": -0.113, "mean_absolute_difference_as_percent_of_the_mean_size": 9.3, "mean_absolute_difference_in_changes_between_members_as_percent_of_their_mean_size": 24.4}, "optB88-vdW against rev-vdW-DF2": {"on_each_member's_sign": {"agree": 4, "disagree": 0}, "on_each_pair's_order": {"agree": 5, "disagree": 0, "too_close_to_tell": 1}, "mean_difference": 0.075, "mean_absolute_difference_as_percent_of_the_mean_size": 7.0, "mean_absolute_difference_in_changes_between_members_as_percent_of_their_mean_size": 30.7}, "RPBE against rev-vdW-DF2": {"on_each_member's_sign": {"agree": 4, "disagree": 0}, "on_each_pair's_order": {"agree": 4, "disagree": 0, "too_close_to_tell": 2}, "mean_difference": 0.432, "mean_absolute_difference_as_percent_of_the_mean_size": 35.7, "mean_absolute_difference_in_changes_between_members_as_percent_of_their_mean_size": 47.2}}}, {"quantity": "the barrier, as the rise from the reactants to the highest of them, the top and the products, in eV", "methods_and_checks": ["Plane-wave PAW DFT. rev-vdW-DF2 made the structures and vibrations, from starts that learned potentials proposed, and r²SCAN+rVV10, optB88-vdW and RPBE are single points on those structures. optB88-vdW is close kin to rev-vdW-DF2, so their agreement shows little, and RPBE has no dispersion, so it binds large fragments too weakly. A star marks what is adsorbed. Each fragment is alone in its cell on a clean face, where a film that grows is crowded and rough. Energies are electronic, with no zero-point energy unless they say so. Against 15 barriers of small molecules on Ru, Rh, Ir and NiAl, derived from measurements (three are those of functionals that match molecular beams, one of them RPBE), the mean absolute error was 0.41 eV (46% of the mean size) in rev-vdW-DF2, 0.50 (55%) in r²SCAN+rVV10, 0.35 (39%) in optB88-vdW and 0.16 (18%) in RPBE. On average rev-vdW-DF2 put the 7 from the gas 0.56 eV (77%) too low, the 5 splittings on the surface 0.29 eV (31%) too low and the 3 recombinations 0.28 eV (22%) too high. In rev-vdW-DF2, 29 differences between them of over 0.2 eV (0.87 on average) were 58% off, and 86% had the right sign. So rev-vdW-DF2 missed our pass mark (0.2 eV and 25%, with differences under 50% off and 85% right in sign). RPBE met it. Trends between faces are barely tested. No measured case had a halogen, a precursor or a large ligand, or was on Mo or a silicide."], "members": [{"member": "NiSi(010)", "note": "The reactants are still whole on both sides of this saddle, so it only changes how they're bound. SiCl3OCH(CH2N(CH3)2)(CH3)* is taken as it lands from the gas, with no full bond from its Si to the slab. A form with one may be much lower, and may be the one in which it lands on another face. SiCl3OCH(CH2N(CH3)2)(CH3)* moves distant atoms of the slab by up to 0.46 Å, so its energy may include a change of the face itself. SiCl2OCH(CH2N(CH3)2)(CH3)* moves distant atoms of the slab by up to 0.41 Å, so its energy may include a change of the face itself. The top moves distant atoms of the slab by up to 0.45 Å, so its energy may include a change of the face itself. On PET-MAD the molecule broke as it landed in 28 of 112 tries, so it probably also has a faster way to split than this one. ", "rev-vdW-DF2": 0.65, "r²SCAN+rVV10": 0.7, "optB88-vdW": 0.73, "RPBE": 1.04}, {"member": "NiSi(111)", "note": "SiCl3OCH(CH2N(CH3)2)(CH3)* is taken as it lands from the gas, with no full bond from its Si to the slab. A form with one may be much lower, and may be the one in which it lands on another face. On PET-MAD the molecule broke as it landed in 14 of 112 tries, so it probably also has a faster way to split than this one.", "rev-vdW-DF2": 0.96, "r²SCAN+rVV10": 1.07, "optB88-vdW": 1.01, "RPBE": 1.25}, {"member": "NiSi₂(111)", "note": "SiCl3OCH(CH2N(CH3)2)(CH3)* is taken as it lands from the gas, with no full bond from its Si to the slab. A form with one may be much lower, and may be the one in which it lands on another face.", "rev-vdW-DF2": 0.55, "r²SCAN+rVV10": 0.71, "optB88-vdW": 0.53, "RPBE": 1.13}, {"member": "δ-Ni₂Si(100)", "note": "SiCl3OCH(CH2N(CH3)2)(CH3)* is taken as it lands from the gas, with no full bond from its Si to the slab. A form with one may be much lower, and may be the one in which it lands on another face. On PET-MAD the molecule broke as it landed in 34 of 112 tries, so it probably also has a faster way to split than this one.", "rev-vdW-DF2": 0.24, "r²SCAN+rVV10": 0.28, "optB88-vdW": 0.35, "RPBE": 0.57}], "agreement": {"margin": 0.05, "all methods but RPBE": {"on_each_member's_sign": {"agree": 4, "disagree": 0}, "on_each_pair's_order": {"agree": 5, "disagree": 0, "too_close_to_tell": 1}}, "all methods": {"on_each_member's_sign": {"agree": 4, "disagree": 0}, "on_each_pair's_order": {"agree": 5, "disagree": 1}}, "r²SCAN+rVV10 against rev-vdW-DF2": {"on_each_member's_sign": {"agree": 4, "disagree": 0}, "on_each_pair's_order": {"agree": 5, "disagree": 0, "too_close_to_tell": 1}, "mean_difference": 0.09, "mean_absolute_difference_as_percent_of_the_mean_size": 15.0, "mean_absolute_difference_in_changes_between_members_as_percent_of_their_mean_size": 18.6}, "optB88-vdW against rev-vdW-DF2": {"on_each_member's_sign": {"agree": 4, "disagree": 0}, "on_each_pair's_order": {"agree": 6, "disagree": 0}, "mean_difference": 0.055, "mean_absolute_difference_as_percent_of_the_mean_size": 10.8, "mean_absolute_difference_in_changes_between_members_as_percent_of_their_mean_size": 18.6}, "RPBE against rev-vdW-DF2": {"on_each_member's_sign": {"agree": 4, "disagree": 0}, "on_each_pair's_order": {"agree": 5, "disagree": 1}, "mean_difference": 0.397, "mean_absolute_difference_as_percent_of_the_mean_size": 66.2, "mean_absolute_difference_in_changes_between_members_as_percent_of_their_mean_size": 41.2}}}]}